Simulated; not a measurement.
{"formula": "TiNb2Zn", "space_group": "P4/mmm", "property": "orbital make-up of the electronic states", "method": {"name": "r²SCAN, with Löwdin's projections of the states", "program": "our DFT code", "known_error": "In our tests on 61 crystals, our DFT code and VASP agreed within 0.05 eV on a centre and 1 point on a share nine times in ten, but another choice of orbitals often changes a share by 10 to 60% of itself, and typically moves a centre by 0.1 eV, or by 0.3 for an early metal's d and 0.7 for a metal's p."}, "notes": ["Our DFT code projects the states on free atoms' orbitals, made orthogonal by Löwdin's method, and our own script averages over energy, so counts and shares are approximate.", "A shell's centre is the mean energy of the middle 80% of its filled states, over all its element's atoms, and its marks are the means around their 10% and 90% points. Its count includes its share of the bonds, so a formally empty shell has one too.", "In our tests against measurement (in arXiv:1505.05245 and arXiv:2007.11150), r²SCAN put the d states of Zn and Cd 1.6 to 3.2 eV too high.", "Energies are from the Fermi level, and states are counted down to −17 eV. A shell may have gaps between its marks, so its centre is a mean and needn't be a level. Weight in a distant band can pull a mark far out, and the centre too.", "Densities of states are of both spins, and are converged to about 5%, except beside narrow peaks and in dips. Those at the Fermi level are averaged over about 0.1 eV, so beside a steep edge they take in its tail.", "The rest of the states lies in shells that aren't named, such as most elements' outer s, or in no orbital, as between the atoms. Most metals' empty p shells aren't projected on, so their neighbours' counts and shares take in part of that weight."], "values": {"filled_shells": {"Ti 3d": {"electrons_per_atom": 2.9, "centre_eV": -1.38, "lower_mark_eV": -3.6, "upper_mark_eV": -0.3}, "Nb 4d": {"electrons_per_atom": 4.6, "centre_eV": -1.8, "lower_mark_eV": -3.9, "upper_mark_eV": -0.4}, "Zn 3d": {"electrons_per_atom": 9.9, "centre_eV": -7.05, "lower_mark_eV": -7.1, "upper_mark_eV": -7.0}}, "states_at_the_fermi_level_per_eV_per_atom": 0.84, "mean_states_per_eV_per_atom_in_ranges_from_the_fermi_level": {"−1.5 to 0 eV": 1.08, "−0.3 to 0 eV": 0.76, "0 to 0.3 eV": 1.01, "0 to 1.5 eV": 0.73}, "shares_at_the_fermi_level_percent": {"Nb 4d": 48, "Ti 3d": 38, "Zn 3d": 1, "the rest": 14}, "states_at_the_fermi_level_per_eV_per_atom_of_its_element": {"Ti 3d": 1.26, "Nb 4d": 0.81, "Zn 3d": 0.018}}, "structure": {"cell": {"a": 3.906, "c": 4.36}, "sites": [["Ti", "1a", 0, 0, 0], ["Nb", "2e", 0, 0.5, 0.5], ["Zn", "1c", 0.5, 0.5, 0]], "relaxed_in": "r²SCAN", "starting_structure": "a calculated one from the Alexandria database"}, "ground_state": {"method": "r²SCAN", "program": "our DFT code", "energy_above_hull_meV_per_atom": 62, "magnetic_order": "none"}, "notes_on_the_results": {"notes": ["Within 1.5 eV of the Fermi level the density of states, per eV and atom and averaged over about 0.1 eV, is highest (1.27) at −1.35 eV. It stays above half of that from −2.63 to +0.72 eV, which reaches beyond those 1.5 eV. Within 1.5 eV of the Fermi level it is lowest (0.53) at +1.05 eV."]}, "run_times": {"this_property": ["Our DFT code, r²SCAN single point with density of states (4 atoms, 648 k-points, 4,335-point k-mesh for the density of states): 23 s on 4 vCPUs (Intel Xeon)."]}}